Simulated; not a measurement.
{"formula": "NaLiCu2O4", "space_group": "Cm", "property": "refractive index and optical absorption", "method": {"name": "r²SCAN by independent particles, moved to HSE06's gap, without excitons, local fields, phonons or spin–orbit coupling", "program": "dft"}, "notes": ["The onsets share the error of HSE06's gap. In our one test on a compound with trivalent Cu, Ag or Au, the mixed-valent AgO, HSE06's gap was a few tenths of an eV narrower than the measured one, though it often overstates other metals' gaps between d levels.", "Coordinates of k are in the reciprocal axes of the conventional cell."], "caution": "Some of these results are doubtful; see the notes after them.", "values": {"refractive_index_at_long_wavelengths": 2.13, "electronic_permittivity": 4.54, "refractive_index_at_589_nm": 2.28, "refractive_index_at_589_nm_by_polarisation": {"at 50° from c": 1.68, "at 16° from a": 2.35, "along b": 2.69}, "birefringence_at_long_wavelengths": 0.84, "birefringence_at_589_nm": 1.005, "abbe_number": null, "onset_of_direct_absorption_at_1_per_μm_eV": 2.4, "onset_above_band_gap_eV": 0.35, "onset_of_direct_absorption_at_10_per_μm_eV": 3.3, "direct_absorption_at_589_nm_per_μm": 0, "efficiency_of_an_ideal_solar_cell_0.5_μm_thick_by_direct_absorption_percent": 8.7}, "structure": {"cell": {"a": 10.227, "b": 2.712, "c": 7.796, "beta": 124.18}, "sites": [["Na", "2a", 0, 0, 0], ["Li", "2a", 0.3003, 0, 0.5597], ["Cu", "2a", 0.134, 0, 0.729], ["Cu", "2a", 0.8361, 0, 0.2207], ["O", "2a", 0.2578, 0, 0.2933], ["O", "2a", 0.4024, 0, 0.1334], ["O", "2a", 0.5353, 0, 0.7724], ["O", "2a", 0.7309, 0, 0.6813]], "relaxed_in": "r²SCAN", "starting_structure": "a calculated one, made by putting other elements into a structure from the Materials Project or the Crystallography Open Database and relaxing it with the learned potential PET-OMat"}, "ground_state": {"method": "r²SCAN", "program": "dft", "energy_above_hull_meV_per_atom": 45, "magnetic_order": "none"}, "notes_on_the_results": {"notes": ["The shift to HSE06's gap, of 1.58 eV, is probably set by d or f levels. It would then be false for the other transitions, and this spectrum far from the real one.", "Every transition is moved up by 1.58 eV, which makes the least direct gap 2.33 eV, as in HSE06. The band gap in HSE06 is 2.06 eV, and without phonons nothing is absorbed between the two.", "The transition across r²SCAN's least direct gap, at a point near k = (1, 0.25, −0.5), is forbidden or nearly so: its Kane energy 2|p|²/m is under 0.01 eV. The first transition at that point whose mean Kane energy is 1 eV or more lies 2.03 eV higher.", "Some polarisation reaches 1 per μm at 2.34 eV, and each has done so by 2.88 eV. But they don't all reach it at once until 3.18 eV.", "Up to 9 eV, the mean ε₂, smoothed by 0.1 eV, has peaks of 13 at 4.6 eV, 3.1 at 6.8 eV and 3.2 at 8.3 eV.", "The mean index rises by 0.1120 from 656 to 486 nm, for an Abbe number of 11.4, which doesn't count, since the crystal absorbs at or near those wavelengths.", "Sunlight (AM1.5G) offers 13.3 mA/cm² above the band gap of 2.06 eV, of which a film 500 nm thick on a mirror, with no reflection at its front, absorbs 5.4 by direct transitions. With only the radiative loss of a perfect absorber with that gap, a film's efficiency would be 8.7%. That is as uncertain as the absorption near the edge.", "The shift exceeds the gap that it corrects, so the strength of the absorption near the edge is uncertain.", "If this gap lies between the filled and the empty d levels of Cu, HSE06 may overstate it, since in pyrite it sets such levels over 1 eV farther apart than GW does (Zhang and Jiang, 2021, Front. Chem. 9, 747972). The onsets would then be too high, and the index too low.", "In hindsight, the test on AgO probably shows no error of HSE06's.", "The remaining notes are on the crystal's structure and ground state.", "In r²SCAN, a gap as narrow as this crystal's is often half the real one, or less."], "on_the_method": {"known_error": "In our test on pyrite, in which so large a shift was set by d levels, this method put the edge of absorption over 1 eV too high."}}, "run_times": {"this_property": ["HSE06 single point with band energies (8 atoms, 180 k-points, bands at 6 k-points): 25 s on 16 vCPUs (Intel Xeon).", "r²SCAN single point with independent-particle optics (8 atoms, 432 k-points, 59 bands, k·p interpolation between the k-points): 85 s on 4 vCPUs (Intel Xeon).", "r²SCAN single point with independent-particle optics (8 atoms, 432 k-points, 1 k-point for the optics, 11 empty bands): 47 s on 4 vCPUs (Intel Xeon).", "Together these used 15 vCPU-minutes."]}}